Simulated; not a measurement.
{"formula": "CeCm3N4", "space_group": "Cmmm", "property": "band gap", "method": {"name": "HSE06, without phonons or spin–orbit coupling", "program": "dft", "known_error": "In our tests HSE06 left no gap in two magnets that are measured to have one of about 1 eV or more."}, "notes": ["The calculation keeps the crystal's symmetry, so it could miss a gap that needs orbitals or charges to order, or atoms to pair.", "The remaining notes are on the crystal's structure and ground state.", "Nearly all the compounds of Cm from which the hull is built are copies of like elements' compounds, so a missing competing phase is likelier than usual.", "r²SCAN leaves the 4f electron of trivalent Ce at the Fermi level, which can make an insulator a metal. A partly filled 4f shell has several states in r²SCAN, and a calculation can end in one that is up to 0.1 eV per atom above the lowest.", "r²SCAN can give a metal moments that are too large, or that the real one lacks, and can choose the wrong order."], "caution": "Some of these results are doubtful; see the notes after them.", "structure": {"cell": {"a": 7.122, "b": 10.114, "c": 3.561}, "sites": [["Ce", "2a", 0, 0, 0], ["Cm", "2b", 0.5, 0, 0], ["Cm", "4f", 0.25, 0.25, 0.5], ["N", "4h", 0.2476, 0, 0.5], ["N", "4i", 0, 0.2481, 0]], "relaxed_in": "r²SCAN", "starting_structure": "a guess, made by putting other elements into another crystal's structure, with its cell estimated from like compounds, by learned potentials and a fit to DFT's volumes"}, "values": {"band_gap_eV": 0.0}, "ground_state": {"method": "r²SCAN", "program": "dft", "energy_above_hull_meV_per_atom": 4, "band_gap_eV": 0.0, "band_gap_with_spin_orbit_eV": 0.0, "magnetic_order": "antiferromagnetic"}, "notes_on_the_results": {"notes": ["HSE06's state is the lower of two that were found with the d or f orbitals filled differently, by 29 meV per atom."]}, "run_times": {"this_property": ["HSE06 single point with band energies (16 atoms, 72 k-points, bands at 9 k-points, spin-polarised): 18 min on 16 vCPUs (Intel Xeon).", "HSE06 single point with band energies (16 atoms, 72 k-points, bands at 9 k-points, spin-polarised): 18 min on 32 vCPUs (Intel Xeon).", "PBEsol+U single point, 3 runs (16 atoms, 8 k-points, spin-polarised): 47 to 70 s each on 4 vCPUs (Intel Xeon), summing to 2.8 min.", "PBEsol+U search for the lowest filling of the orbitals (16 atoms, 8 k-points, spin-polarised, light settings): 2.0 min on 4 vCPUs (Intel Xeon).", "Together these used 15 vCPU-hours."]}}